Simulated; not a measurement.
{"formula": "BaSrGe", "space_group": "P4/nmm", "property": "band gap", "method": {"name": "HSE06, without phonons or spin–orbit coupling, but for the values that name the coupling", "program": "dft", "known_error": "In our tests on 27 semiconductors to which it gave under 1 eV, HSE06 missed the measured gap by 0.2 eV on average."}, "notes": ["The change that spin–orbit coupling makes to the gap is from HSE06 made self-consistent with it.", "In our tests on 16 gaps under 4 eV, HSE06 with the coupling was 0.2 eV narrower than measured on average, and it can be 1 eV narrower in an ionic crystal."], "caution": "Some of these results are doubtful; see the notes after them.", "structure": {"origin_choice": 2, "cell": {"a": 5.279, "c": 8.106}, "sites": [["Ba", "2c", 0.25, 0.25, 0.3736], ["Sr", "2a", 0.75, 0.25, 0], ["Ge", "2c", 0.25, 0.25, 0.7723]], "relaxed_in": "r²SCAN", "starting_structure": "a calculated one, made by putting other elements into a structure from the Materials Project or the Crystallography Open Database and relaxing it with the learned potential PET-OMat"}, "values": {"band_gap_eV": 0.27, "gap_type": "direct", "valence_top_at": "Γ", "conduction_bottom_at": "Γ", "least_direct_gap_eV": 0.27, "band_gap_with_spin_orbit_eV": 0.22, "least_direct_gap_with_spin_orbit_eV": 0.22}, "ground_state": {"method": "r²SCAN", "program": "dft", "energy_above_hull_meV_per_atom": 35, "band_gap_eV": 0.1, "magnetic_order": "none"}, "notes_on_the_results": {"notes": ["In so narrow a gap the coupling may have inverted the bands, which this calculation doesn't check.", "The remaining notes are on the crystal's structure and ground state.", "The crystal lies 35 meV per atom above another structure of this formula, one built by analogy with a form of BaCaGe, in space group Pnma."]}, "run_times": {"this_property": ["HSE06 single point with band energies, 6 runs (6 atoms): from 12 s (64 k-points, bands at 3 k-points) to 17 s (75 k-points, bands at 5 k-points) on 16 vCPUs (AMD EPYC), summing to 89 s.", "r²SCAN+SOC single point with band energies (6 atoms, 128 k-points, with a search for the band edges over many further k-points): 7 s on 16 vCPUs (AMD EPYC).", "HSE06+SOC single point (6 atoms, 75 k-points): 64 s on 16 vCPUs (AMD EPYC).", "HSE06+SOC single point with band energies, 2 runs (6 atoms, 75 k-points, bands at 5 k-points): 1.8 to 1.9 min each on 16 vCPUs (AMD EPYC).", "Together these used 1.7 vCPU-hours."]}}